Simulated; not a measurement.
{"formula": "Pd3Tl2S2", "space_group": "R-3m", "property": "electron–phonon coupling and superconductivity", "method": {"name": "Harmonic phonons and their coupling to the electrons by linear response in PBEsol, with spin–orbit coupling, and then the isotropic Eliashberg equations, with an assumed μ* of 0.13, the conventional value (arXiv:cond-mat/9604124), which we take at the phonons' root mean square energy", "program": "dft", "known_error": "In our tests on 11 heavy superconductors it gave 0.4 to 3.4 times the measured transition temperatures, and typically 0.8 times."}, "notes": ["The mesh of phonons stands for a supercell 11 Å wide. The electrons' smearing of 0.4 eV, with which the phonons were calculated, can hide a weak charge-density wave. For the sums over the Fermi surface, the phonons and their coupling were interpolated onto a much denser mesh.", "A transition temperature of zero means that none was found down to 0.1 K.", "It's in PBEsol since we don't run r²SCAN's linear response with spin–orbit coupling."], "caution": "Some of these results are doubtful; see the notes after them.", "structure": {"cell": {"a": 5.887, "c": 14.14}, "sites": [["Pd", "9d", 0.5, 0, 0.5], ["Tl", "3a", 0, 0, 0], ["Tl", "3b", 0, 0, 0.5], ["S", "6c", 0, 0, 0.2802]], "relaxed_in": "r²SCAN", "starting_structure": "a calculated one from the Materials Project"}, "values": {"electron_phonon_coupling_lambda": 0.35, "lambda_by_the_element_that_moves": {"Pd": 0.16, "Tl": 0.13, "S": 0.06}, "three_lowest_branches_share_of_lambda_percent": 29, "most_strongly_coupled_share_of_the_zone_that_gives_half_of_lambda_percent": 42, "superconducting_temperature_K": 0.0, "superconducting_temperature_at_other_mu_star_K": {"0.10": 0.16, "0.16": 0}, "superconducting_temperature_anisotropic_K": 0.0, "sommerfeld_coefficient_with_phonon_enhancement_mJ_per_K2_per_mol_of_formula_units": 9.3, "states_of_both_spins_at_fermi_level_per_eV_per_atom": 0.42, "plasma_energy_eV": 2.6, "root_mean_square_fermi_speed_1e6_m_per_s": 0.35, "coupling_weighted_logarithmic_mean_phonon_energy_meV": 9.6, "coupling_weighted_root_mean_square_phonon_energy_meV": 16, "lambda_times_mean_square_phonon_energy_meV2": 94, "phonon_energy_below_which_half_of_lambda_lies_meV": 9.1, "highest_phonon_energy_meV": 43}, "ground_state": {"method": "r²SCAN", "program": "dft", "energy_above_hull_meV_per_atom": 0, "magnetic_order": "none"}, "notes_on_the_results": {"notes": ["The values aren't for the structure given, but for the one to which it relaxes again in PBEsol without spin–orbit coupling, where its volume is 4.0% smaller.", "The density of states is averaged over much less than 0.1 eV, and a mean over that range differs from it.", "With an eighth of the points on the mesh for the Fermi surface, λ comes out 1% higher. The full mesh's density of states is within 3% of the converged one. The phonons' own mesh wasn't refined."]}, "run_times": {"this_property": ["PBEsol single point, 2 runs (7 atoms): 3 s (4×4×4 k-mesh) and 7 s (9×9×9 k-mesh) on 4 vCPUs (AMD EPYC).", "PBEsol relaxation (7 atoms, 7×7×7 k-mesh, 5 steps): 18 s on 4 vCPUs (Intel Xeon Platinum 8375C).", "PBEsol+SOC DFPT electron–phonon coupling with its ground state, Boltzmann resistivity and Eliashberg equations (7 atoms, 6×6×6 k-mesh, 2×2×2 q-mesh, 14×14×14 fine k- and q-mesh): 22 min on 60 vCPUs (AMD EPYC).", "Together these used 22 vCPU-hours."]}}